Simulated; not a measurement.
{"material": "amorphous Hf₈₅Si₁₀Ta₅ oxide", "nominal_atomic_percent": {"Hf": 28.1, "O": 66.94, "Si": 3.31, "Ta": 1.65}, "how_its_cells_were_made": "The learned potential PET-MAD-S 1.6 cooled 6 melts of about 100 atoms (starting temperature 4100 to 4400 K) at 91 to 97 K/ps, with its pressure corrected to DFT's, to 45% of their starting temperature, and then to 300 K in a few ps. VASP, in r²SCAN+rVV10 without spin, then relaxed each glass's atoms and volume at 0 K. Springs kept the hot anions from pairing. So fast a quench leaves more disorder than a real glass has, and the composition may really crystallise or unmix.", "cell": "Number 5 of 6. One cell's values scatter about the glass's.", "atoms_in_the_cell": {"Hf": 28, "O": 67, "Si": 3, "Ta": 2}, "structure": {"method": "A learned potential's quench, last relaxed in r²SCAN+rVV10 by our DFT code.", "cubic_cell_side_angstrom": 10.77, "positions_angstrom": {"Hf": [[0.87, 7.17, 1.35], [3.46, 5.27, 10.68], [8.72, 6.56, 0.15], [10.68, 8.59, 8.63], [9.41, 7.71, 4.15], [8.07, 9.65, 7.04], [2.02, 10.55, 0.27], [1.26, 10.51, 3.71], [6.65, 1.02, 1.93], [6.27, 6.92, 8.76], [8.81, 5.63, 7.14], [9.59, 9.87, 1.25], [0.01, 4.86, 4.2], [3.83, 5.49, 3.43], [9.5, 1.29, 9.62], [7.04, 2.33, 7.02], [3.18, 8.0, 8.89], [5.82, 7.24, 5.3], [2.06, 7.78, 5.65], [9.59, 3.69, 1.34], [6.73, 3.28, 10.51], [4.39, 1.7, 4.65], [7.02, 3.78, 3.7], [6.26, 10.33, 9.92], [6.8, 8.39, 2.12], [8.94, 0.46, 4.35], [1.63, 5.02, 7.51], [4.79, 9.9, 7.15]], "O": [[2.01, 0.94, 2.03], [6.07, 2.62, 5.14], [4.05, 0.61, 6.18], [6.22, 9.19, 5.9], [4.39, 9.71, 9.22], [2.94, 9.36, 3.89], [2.09, 3.22, 6.65], [7.05, 8.78, 8.7], [3.75, 5.16, 7.97], [10.5, 4.94, 7.88], [1.68, 9.32, 9.44], [1.92, 4.68, 3.44], [10.43, 5.54, 0.8], [7.89, 1.89, 3.46], [2.31, 1.48, 10.01], [9.44, 6.09, 5.25], [5.15, 2.8, 7.58], [9.42, 7.95, 7.22], [8.77, 9.39, 5.11], [1.54, 7.2, 7.79], [7.88, 2.44, 8.95], [5.98, 9.89, 1.09], [4.36, 5.39, 1.59], [6.34, 3.19, 1.91], [0.82, 9.17, 1.73], [1.31, 5.83, 5.63], [9.61, 10.27, 8.35], [8.26, 10.51, 10.59], [0.05, 6.59, 3.14], [4.63, 3.69, 10.04], [2.85, 9.11, 6.91], [8.99, 7.97, 1.97], [6.33, 4.79, 8.81], [10.38, 3.23, 5.42], [8.33, 6.38, 9.03], [2.09, 6.79, 10.54], [5.19, 0.71, 3.21], [0.2, 3.12, 2.78], [2.6, 7.16, 2.55], [6.44, 0.29, 7.91], [5.74, 5.34, 4.2], [0.11, 0.47, 5.3], [8.02, 4.69, 0.43], [6.92, 6.55, 6.78], [8.84, 4.49, 3.14], [3.87, 3.32, 3.44], [4.56, 6.8, 9.9], [7.91, 10.2, 2.63], [5.99, 1.4, 10.75], [6.9, 7.34, 0.42], [5.0, 7.98, 2.98], [0.55, 8.69, 4.66], [2.33, 3.48, 0.95], [2.14, 1.6, 4.42], [8.24, 0.86, 6.22], [3.37, 9.33, 1.2], [4.79, 7.72, 7.52], [0.0, 2.81, 10.57], [7.36, 7.5, 3.95], [0.02, 0.19, 0.03], [7.96, 3.97, 6.43], [10.69, 1.85, 7.98], [8.47, 2.14, 0.69], [1.95, 4.18, 9.43], [3.78, 6.88, 5.05], [10.27, 0.22, 2.82], [10.17, 8.07, 10.49]], "Si": [[1.62, 2.89, 10.32], [4.86, 4.09, 8.43], [3.52, 8.54, 2.59]], "Ta": [[2.1, 2.78, 2.77], [0.67, 2.06, 6.32]]}}, "density": {"method": "The volume that VASP's r²SCAN+rVV10 gave after the learned potential's quench.", "known_error": "It was 4% from the measured density (root mean square) in 45 oxide glasses and dense films.", "g_per_cm3": 8.66}, "thermal_conductivity": {"method": "Calculated by the harmonic theory of Allen and Feldman, in r²SCAN+rVV10 without spin, by our plane-wave PAW DFT code. That relaxed the cell's atoms again at its volume, to 0.003 eV/Å, and found its force constants by perturbation theory, at 500 eV and Γ. They were interpolated to 4×4×4 wavevectors, with the long-ranged forces of the Born charges. A mode's diffusivity sums its couplings to the others by the heat flux, and we gave that sum's delta function a Gaussian's standard deviation of 1.2 meV, which is four spacings of the lower half of the modes. The modes have Bose–Einstein statistics, and the structure is frozen at every temperature. Anharmonicity, the long free paths of sound waves, any electrons' heat and a film's interfaces are left out.", "known_error": "It usually reads low, and it failed its check on films. For about 55 bulk oxide glasses at room temperature, it gave a median 0.8 of the measured value, and 0.65 to 1.1 for eight in ten. About a quarter of those were measured as diffusivities, which we multiplied by our own heat capacities. For 19 oxide and nitride films the median was 0.8 too, but that range was 0.5 to 1.6, and it predicted the changes between one laboratory's films no better than assuming none. In–Zn and In–Ga–Zn oxides read 0.45 to 0.75, and no oxide of Hf or Zr could be checked. Other temperatures are nearly unchecked, and the cold values can be much lower still, as Si₃N₄'s was at 100 K.", "at_300_k_w_per_m_k": 0.775, "along_x_y_and_z_at_300_k_w_per_m_k": [0.767, 0.79, 0.767], "by_temperature_w_per_m_k": {"100 K": 0.382, "150 K": 0.526, "200 K": 0.636, "250 K": 0.716, "300 K": 0.775, "400 K": 0.848, "500 K": 0.89, "600 K": 0.915}}, "dielectric_response": {"method": "Perturbation theory in r²SCAN+rVV10 by our DFT code, on a shifted 2×2×2 mesh, with the ions' part from the harmonic modes at Γ. One soft mode can dominate that part in a cell.", "known_error": "These weren't themselves checked against measurements. In 356 oxide cells both constants were a median 2% above those of a method in VASP, whose static constant erred by about 25% against measured oxides. That one was 1.6 to 1.8 times too high for five of nine films with much La or Zr, and only 0.4 to 0.6 of the four highest measured constants, those of Nb₂O₅, SrTa₂O₆, LaLuO₃ and a bismuth borate.", "electronic_dielectric_constant": 4.14, "static_dielectric_constant": 16.8, "mean_born_charges_e": {"Hf": 5.0, "O": -2.41, "Si": 3.47, "Ta": 5.43}}, "run_times": ["r²SCAN+rVV10 relaxation, perturbation theory with a field and Allen–Feldman sums in our DFT code (100 atoms): 796 s on 16 vCPUs (AMD EPYC)."]}